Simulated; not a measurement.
{"formula": "LiBa2AlS4", "space_group": "P2_1/m", "property": "refractive index and optical absorption", "method": {"name": "r²SCAN+rVV10 by independent particles, moved to HSE06's gap, without excitons, local fields, phonons or spin–orbit coupling", "program": "dft", "known_error": "In our tests on 54 crystals with direct gaps over 1.2 eV, it missed the refractive index measured below the gap by 3% on average, while Abbe numbers were about a quarter too high, and absorption near the edge was often only half the measured."}, "notes": ["The onsets share the error of HSE06's gap. In our tests on 150 semiconductors to which it gave 1 to 4 eV, HSE06 missed the measured gap by 0.3 eV on average, and was up to about 1 eV too narrow in ionic ones.", "Coordinates of k are in the reciprocal axes of the conventional cell.", "The remaining notes are on the crystal's structure and ground state.", "The gap in r²SCAN+rVV10 is typically 20 to 30% too narrow, by our tests."], "values": {"refractive_index_at_long_wavelengths": 2.13, "electronic_permittivity": 4.52, "refractive_index_at_589_nm": 2.2, "refractive_index_at_589_nm_by_polarisation": {"along b": 2.17, "nearly perpendicular to the bc plane": 2.21, "at 8° from c": 2.21}, "birefringence_at_long_wavelengths": 0.034, "birefringence_at_589_nm": 0.036, "abbe_number": 22, "onset_of_direct_absorption_at_1_per_μm_eV": 4.07, "onset_above_band_gap_eV": 0.89, "onset_of_direct_absorption_at_10_per_μm_eV": 4.87, "direct_absorption_at_589_nm_per_μm": 0, "efficiency_of_an_ideal_solar_cell_0.5_μm_thick_by_direct_absorption_percent": 0.2}, "structure": {"cell": {"a": 7.207, "b": 6.938, "c": 8.212, "beta": 106.55}, "sites": [["Li", "2e", 0.2179, 0.25, 0.3054], ["Ba", "2e", 0.741, 0.25, 0.4355], ["Ba", "2e", 0.7604, 0.25, 0.9406], ["Al", "2e", 0.2203, 0.25, 0.8028], ["S", "2e", 0.3911, 0.25, 0.0807], ["S", "2e", 0.3998, 0.25, 0.6157], ["S", "4f", 0.0128, 0.0027, 0.7465]], "relaxed_in": "r²SCAN+rVV10", "starting_structure": "a calculated one from the Open Quantum Materials Database"}, "ground_state": {"method": "r²SCAN+rVV10", "program": "dft", "energy_above_hull_meV_per_atom": 0, "magnetic_order": "none"}, "notes_on_the_results": {"notes": ["Every transition is moved up by 0.61 eV, which makes the least direct gap 3.30 eV, as in HSE06. The band gap in HSE06 is 3.18 eV, and without phonons nothing is absorbed between the two.", "The transition across r²SCAN+rVV10's least direct gap, at the zone-boundary point k = (0.5, 0, 0), is weak: its Kane energy 2|p|²/m is 0.04 eV, as a mean over polarisations. The first transition at that point whose mean Kane energy is 1 eV or more lies 0.95 eV higher.", "Direct absorption that is under 1 per μm, but can still matter in a thick piece, begins at the least direct gap of 3.30 eV.", "Some polarisation reaches 1 per μm at 4.02 eV, and at 4.24 eV all of them do, a spread of 0.21 eV. The first polarisation lies at 5° from c and the last along b, 90° apart.", "Up to 10 eV, the mean ε₂, smoothed, has a peak of 9.1 at 7.6 eV.", "Sunlight (AM1.5G) offers 1.1 mA/cm² above the band gap of 3.18 eV, of which a film 500 nm thick on a mirror, with no reflection at its front, absorbs 0.1 by direct transitions. With only the radiative loss of a perfect absorber with that gap, a film's efficiency would be 0.2%."]}, "run_times": {"this_property": ["HSE06 single point with band energies (16 atoms, 24 k-points, bands at 3 k-points): 27 s on 16 vCPUs (AMD EPYC).", "r²SCAN+rVV10 single point with independent-particle optics, 2 runs (16 atoms, 40 k-points): 23 s (1 k-point for the optics, 52 empty bands) and 12 min (92 empty bands) on 4 vCPUs (AMD EPYC).", "Together these used 58 vCPU-minutes."]}}